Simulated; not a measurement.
{"formula": "ScNiIn2", "space_group": "I4/mmm", "property": "orbital make-up of the electronic states", "method": {"name": "r²SCAN, with Löwdin's projections of the states", "program": "our DFT code", "known_error": "In our tests on 61 crystals, our DFT code and VASP agreed within 0.05 eV on a centre and 1 point on a share nine times in ten, but another choice of orbitals often changes a share by 10 to 60% of itself, and typically moves a centre by 0.1 eV, or by 0.3 for an early metal's d and 0.7 for a metal's p."}, "notes": ["Our DFT code projects the states on free atoms' orbitals, made orthogonal by Löwdin's method, and our own script averages over energy, so counts and shares are approximate.", "A shell's centre is the mean energy of the middle 80% of its filled states, over all its element's atoms, and its marks are the means around their 10% and 90% points. Its count includes its share of the bonds, so a formally empty shell has one too.", "Energies are from the Fermi level, and states are counted down to −12 eV, or −17 for Sc 3d, In 5s and In 5p. A shell may have gaps between its marks, so its centre is a mean and needn't be a level. Weight in a distant band can pull a mark far out, and the centre too.", "Densities of states are of both spins, and are converged to about 5%, except beside narrow peaks and in dips. Those at the Fermi level are averaged over about 0.1 eV, so beside a steep edge they take in its tail.", "The rest of the states lies in shells that aren't named, such as most elements' outer s, or in no orbital, as between the atoms. Most metals' empty p shells aren't projected on, so their neighbours' counts and shares take in part of that weight.", "The d shell of Sc is wide enough to take in part of the neighbours' states, so its weight in the filled states and at the Fermi level can be too high.", "These states are calculated without spin–orbit coupling, which would split In 5p."], "caution": "The crystal's structure or ground state is in some doubt; see the notes after the results.", "structure": {"cell": {"a": 4.401, "c": 15.624}, "sites": [["Sc", "4e", 0, 0, 0.1435], ["Ni", "4d", 0, 0.5, 0.25], ["In", "4c", 0, 0.5, 0], ["In", "4e", 0, 0, 0.3439]], "relaxed_in": "r²SCAN", "starting_structure": "a calculated one from the Alexandria database"}, "values": {"filled_shells": {"Sc 3d": {"electrons_per_atom": 2.0, "centre_eV": -1.94, "lower_mark_eV": -5.1, "upper_mark_eV": -0.2}, "Ni 3d": {"electrons_per_atom": 8.9, "centre_eV": -1.73, "lower_mark_eV": -2.7, "upper_mark_eV": -0.7}, "In 5s": {"electrons_per_atom": 1.2, "centre_eV": -5.83, "lower_mark_eV": -8.7, "upper_mark_eV": -1.9}, "In 5p": {"electrons_per_atom": 2.2, "centre_eV": -3.19, "lower_mark_eV": -7.2, "upper_mark_eV": -0.6}}, "states_at_the_fermi_level_per_eV_per_atom": 0.66, "mean_states_per_eV_per_atom_in_ranges_from_the_fermi_level": {"−1.5 to 0 eV": 0.88, "−0.3 to 0 eV": 0.72, "0 to 0.3 eV": 0.55, "0 to 1.5 eV": 0.45}, "shares_at_the_fermi_level_percent": {"Sc 3d": 33, "Ni 3d": 29, "In 5p": 28, "In 5s": 4, "the rest": 5}, "states_at_the_fermi_level_per_eV_per_atom_of_its_element": {"Sc 3d": 0.86, "Ni 3d": 0.78, "In 5s": 0.059, "In 5p": 0.37}}, "ground_state": {"method": "r²SCAN", "program": "our DFT code", "energy_above_hull_meV_per_atom": 46, "magnetic_order": "none"}, "notes_on_the_results": {"notes": ["Within 1.5 eV of the Fermi level the density of states, per eV and atom and averaged over about 0.1 eV, is highest (2.52) at the lower end of that range. Within 1.5 eV of the Fermi level it is lowest (0.30) at +0.45 eV.", "The remaining notes are on the crystal's structure and ground state.", "Another structure of this formula, one built by analogy with a form of YNiIn₂, in space group Cmcm, lies 32 meV per atom below the crystal."]}, "run_times": {"this_property": ["Our DFT code, r²SCAN single point with density of states (8 atoms, 9×9×9 k-mesh, 16×16×16 k-mesh for the density of states): 22 s on 16 vCPUs (AMD EPYC)."]}}